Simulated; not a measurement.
{"formula": "BaTeCl6", "space_group": "C2/m", "property": "band gap", "method": {"name": "HSE06, without phonons or spin–orbit coupling, but for the values that name the coupling", "program": "dft", "known_error": "In our tests on 150 semiconductors to which it gave 1 to 4 eV, HSE06 missed the measured gap by 0.3 eV on average, and was up to about 1 eV too narrow in ionic ones."}, "notes": ["HSE06's band edges were sought on its k-mesh, at points where the ground state's bands lie at or near their edges, and where its own levels pointed to a narrower gap. So a place that symmetry doesn't fix is usually taken from those bands, and is only rough.", "The change that spin–orbit coupling makes to the gap is from HSE06 made self-consistent with it.", "In our tests on 16 gaps under 4 eV, HSE06 with the coupling was 0.2 eV narrower than measured on average, and it can be 1 eV narrower in an ionic crystal.", "Coordinates of k are in the reciprocal axes of the conventional cell."], "caution": "The crystal's structure or ground state is in some doubt; see the notes after the results.", "values": {"band_gap_eV": 2.68, "gap_type": "indirect", "valence_top_at": "near k = (0.53, 0, 0.26)", "conduction_bottom_at": "zone-boundary point k = (0, 0, 0.5)", "least_direct_gap_eV": 2.8, "least_direct_gap_at": "near k = (0.51, 0, 0.26)", "band_gap_with_spin_orbit_eV": 2.41, "gap_type_with_spin_orbit": "direct, or nearly so", "least_direct_gap_with_spin_orbit_eV": 2.41}, "structure": {"cell": {"a": 7.923, "b": 9.616, "c": 6.127, "beta": 104.57}, "sites": [["Ba", "2a", 0, 0, 0], ["Te", "2d", 0, 0.5, 0.5], ["Cl", "4i", 0.1995, 0, 0.5756], ["Cl", "8j", 0.1245, 0.3203, 0.8007]], "relaxed_in": "r²SCAN+rVV10", "starting_structure": "a calculated one from the Alexandria database"}, "ground_state": {"method": "r²SCAN+rVV10", "program": "dft", "energy_above_hull_meV_per_atom": 66, "band_gap_eV": 2.22, "band_gap_with_spin_orbit_eV": 1.98, "magnetic_order": "none"}, "notes_on_the_results": {"notes": ["The remaining notes are on the crystal's structure and ground state.", "The crystal's strongest bonds, judged by their lengths, formed layers before its relaxation, and now form a three-dimensional network."]}, "run_times": {"this_property": ["HSE06 single point with band energies, 2 runs (8 atoms): 10 s (18 k-points, bands at 2 k-points) and 24 s (48 k-points, bands at 4 k-points) on 16 vCPUs (Intel Xeon).", "HSE06+SOC single point with band energies (8 atoms, 18 k-points, bands at 2 k-points): 53 s on 16 vCPUs (Intel Xeon).", "Together these used 23 vCPU-minutes."]}}